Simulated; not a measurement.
{"formula": "Pt3Ge2", "space_group": "Cmcm", "property": "relaxed structure and formation energy", "method": {"name": "r²SCAN", "program": "our DFT code", "known_error": "On alloys and other crystals with few anions or none in our tests, it missed measured formation enthalpies by 0.05 eV per atom and volumes by 1.5% on average."}, "notes": ["A learned potential took the relaxation's first steps, and DFT finished it. No distortion of lower symmetry was looked for, except any that an order of spins or orbitals brings, so the crystal may be unstable against one.", "The values with spin–orbit coupling rest on a further run, with no atom moved. All the others leave it out. In our tests on six compounds, our DFT code and VASP differed by 0.01 eV per atom on average in the coupling's effect on the formation energy.", "The hull is built from a list of measured and predicted phases of these elements, in the same method. Most of those were relaxed by a learned potential and then loosely by DFT, which in a few left the potential's cell as it was.", "In our tests the cohesive energies of 22 transition metals missed by 0.4 eV per atom on average, and a compound carries its elements' errors in proportion.", "The states at the Fermi level are averaged over about 0.1 eV.", "A label such as Pt1 counts that element's sites, in the structure's order.", "The formation energy is relative to fcc Pt and diamond Ge."], "structure": {"cell": {"a": 3.478, "b": 12.238, "c": 7.605}, "sites": [["Pt", "4c", 0, 0.4653, 0.25], ["Pt", "8f", 0, 0.34, 0.5585], ["Ge", "4a", 0, 0, 0], ["Ge", "4c", 0, 0.2567, 0.25]], "relaxed_in": "r²SCAN", "before_relaxation": {"source": "a calculated one from the Materials Project", "space_group": "Cmcm", "cell": {"a": 3.494, "b": 12.244, "c": 7.585}, "sites": [["Pt", "4c", 0, 0.4654, 0.25], ["Pt", "8f", 0, 0.3399, 0.5588], ["Ge", "4a", 0, 0, 0], ["Ge", "4c", 0, 0.2564, 0.25]]}}, "values": {"formation_energy_eV_per_atom": -0.435, "energy_above_hull_meV_per_atom": 10, "cohesive_energy_eV_per_atom": 5.4, "band_gap_eV": 0.0, "states_at_fermi_level_per_eV_per_atom": 0.36, "unenhanced_sommerfeld_coefficient_mJ_per_K2_per_mol_of_atoms": 0.84, "density_g_per_cm3": 14.99, "volume_Å3_per_atom": 16.18, "magnetic_order": "none", "formation_energy_with_spin_orbit_eV_per_atom": -0.396, "band_gap_with_spin_orbit_eV": 0.0, "states_at_fermi_level_with_spin_orbit_per_eV_per_atom": 0.37, "dimensions_of_bonding": 3, "is_polar": false, "nearest_neighbours_Å": {"Pt–Ge": 2.55}, "neighbours": {"Pt1": "5 Ge (1 at 2.55 and 4 at 2.61 Å) and 4 Pt (2 at 2.79 and 2 at 2.80 Å)", "Pt2": "5 Ge (3 at 2.56 and 2 at 2.66 Å) and 5 Pt at 2.79 to 2.94 Å", "Ge1": "8 Pt (4 at 2.61 and 4 at 2.66 Å) [distorted cube]", "Ge2": "7 Pt (1 at 2.55 and 6 at 2.56 Å)"}, "shortest_distances_of_other_pairs_Å": {"Ge–Ge": 3.48}, "lowest_mixture_of_other_formulas": [{"formula": "Pt2Ge", "space_group": "I4/mmm", "share_of_atoms": 0.6, "formation_energy_eV_per_atom": -0.428, "structure_is_by_analogy": true}, {"formula": "PtGe", "space_group": "Pnma", "share_of_atoms": 0.4, "formation_energy_eV_per_atom": -0.471, "structure_is_from": "the Materials Project"}], "energy_above_that_mixture_meV_per_atom": 10}, "measured": ["Measured at an unlisted temperature, in space group Pnma: a = 12.240 Å, b = 7.549 Å and c = 6.854 Å (Heinrich and Schubert, Journal of the Less-Common Metals 45, 125, 1976; COD 1540066). The relaxed volume is 2.2% larger. The relaxed crystal is more symmetric than the measured one: its cell's shape differs by strains of up to 0.8%, and its atoms are displaced by up to 0.24 Å. The measured crystal has four times as many atoms in its primitive cell.", "Measured on Ge2Pt3 (Pnma): volume 15.83 Å³/atom (diffraction)."], "notes_on_the_results": {"notes": ["Another structure of this formula, a measured one (COD 1540066) in space group Pnma, lies 4 meV per atom below the crystal, which counts as a tie, and has nearly the same volume.", "The relaxed crystal is itself among the listed phases, one from the Materials Project, and the Materials Project or the COD lists a sample in its space group.", "No lower state came from starting with parallel spins."]}, "run_times": {"relaxation_and_ground_state": ["Our DFT code, r²SCAN single point, 5 runs (10 atoms): from 7 s (240 k-points, light settings) to 39 s (240 k-points, spin-polarised, light settings) on 4 vCPUs (AMD EPYC), summing to 92 s.", "Our DFT code, r²SCAN relaxation (10 atoms, 270 k-points, 6 steps): 39 s on 16 vCPUs (Intel Xeon).", "Our DFT code, r²SCAN single point with band energies (10 atoms, 288 k-points, bands at 244 k-points): 20 s on 16 vCPUs (AMD EPYC).", "Our DFT code, r²SCAN single point with density of states (10 atoms, 108 k-points, 864-point k-mesh for the density of states): 7 s on 16 vCPUs (AMD EPYC).", "Our DFT code, r²SCAN+SOC single point with density of states (10 atoms, 108 k-points, 864-point k-mesh for the density of states): 2.0 min on 16 vCPUs (AMD EPYC).", "Together these used 56 vCPU-minutes."]}}